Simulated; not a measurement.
{"formula": "TlMnRuO6", "space_group": "P312", "property": "Mössbauer parameters", "of": {"nucleus": "99Ru"}, "method": {"name": "r²SCAN", "program": "dft", "known_error": "In our tests its isomer shifts missed 11 measured ones by 0.06 mm/s on average, of a range of 1.9."}, "notes": ["The parameters are for atoms at rest. Velocities are for the γ ray of 89.4 keV. The coupling is eQVzz, for the excited level's tabulated quadrupole moment Q of +231 mb (Stone, IAEA, INDC(NDS)-0833, 2021).", "The hyperfine field rests on the calculated magnetic order, leaves out its orbital and dipolar parts, which can be as large, and isn't given as a value. In our tests on two oxides, with parallel spins, it was 0.9 and 2.9 times the measured one.", "The isomer shift is against Ru metal, from the density at the nucleus by a straight line that is fitted to the measured shifts of 11 sites. Four of those are complex ions, which we calculated in salts of our own choice. We haven't compared this nucleus's calculated couplings with measured ones.", "Spin–orbit coupling is left out, which can move the gradients at and beside Tl. In our tests it moved some heavy elements' by next to nothing, and Bi's in Bi₂Se₃ by over half.", "The gradients are those of the magnetic state, whose order, uneven filling of the orbitals or slight distortion can give a site a gradient or an asymmetry that the structure's symmetry forbids.", "The gradient at Ru depends on how its open d shell is filled, which spin–orbit coupling, left out here, can change. In our tests on four salts of Fe with nearly degenerate d orbitals, the splittings were mostly 1.6 to 3 times too large.", "Where the asymmetry is near 1, the signs and Vzz's axis say little.", "The remaining notes are on the crystal's structure and ground state.", "The magnetic orders were compared without spin–orbit coupling, which is strong on Ru, and can change which is lowest.", "r²SCAN can choose the wrong magnetic order, or give one to a crystal that really has none."], "caution": "The crystal's structure or ground state is in some doubt; see the notes after the results.", "values": {"sites": {"Ru": {"isomer_shift_mm_per_s": 0.08, "quadrupole_coupling_mm_per_s": 0.15, "Vzz_1e21_V_per_m2": 1.9, "asymmetry": 0.9, "Vzz_axis": "at 68° to its shortest bond (to O)", "contact_hyperfine_field_T": null}}}, "structure": {"cell": {"a": 5.04, "c": 4.729}, "sites": [["Tl", "1a", 0, 0, 0], ["Mn", "1d", "1/3", "2/3", 0.5], ["Ru", "1f", "2/3", "1/3", 0.5], ["O", "6l", 0.0074, 0.3721, 0.2786]], "relaxed_in": "r²SCAN", "starting_structure": "a calculated one from the Alexandria database"}, "ground_state": {"method": "r²SCAN", "program": "dft", "energy_above_hull_meV_per_atom": 0, "magnetic_order": "antiferromagnetic"}, "notes_on_the_results": {"notes": ["At Ru the calculation gives a contact hyperfine field of size 42.4 T.", "By Löwdin's projections, Ru's d orbitals hold 5.95 electrons, and dxy + dx²−y² − (dxz + dyz)/2 − dz² is −0.02, with z along the axis of Vzz. These counts move charge from anions to cations, so they compare only between sites with like neighbours, and to about 0.03 electron. A positive imbalance makes Vzz more positive, but uneven p orbitals, which aren't counted, often outweigh it.", "The remaining notes are on the crystal's structure and ground state.", "In its magnetic order, a distortion shifts atoms by up to 0.01 Å, which is averaged out in the structure that is given.", "Without a U, the gap in r²SCAN of a compound with moments on an open d shell can be several times too narrow."]}, "run_times": {"this_property": ["r²SCAN single point with electric field gradients (18 atoms, 180 k-points, spin-polarised): 27 s on 16 vCPUs (Intel Xeon).", "r²SCAN single point (18 atoms, 180 k-points, spin-polarised): 33 s on 16 vCPUs (Intel Xeon).", "Together these used 16 vCPU-minutes."]}}